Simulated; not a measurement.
{"formula": "Yb2Zn3Ge3", "space_group": "C2/m", "property": "surface energy and work function", "of": {"face": "(0 0 1)", "termination": "Yb, with Zn at 0.11 Å beneath it as cut"}, "method": {"name": "r²SCAN on a slab", "program": "dft", "known_error": "In our r²SCAN tests, work functions were 0.2 eV too low on average and up to 0.7 (37 faces of 16 crystals), and five elements' mean surface energies within 21% of measurement; compounds' are untested."}, "notes": ["The surface stress is rough: in our test on one face of a metal, it went from 0.8 to 1.9 N/m with the mesh and the thickness.", "The slab is bare and stoichiometric. A learned potential (PET-OMat) chose its cut and starting positions, from which r²SCAN relaxed it. A reconstruction may have been missed, and no other thickness was tried.", "The values leave out spin–orbit coupling.", "The remaining notes are on the crystal's structure and ground state.", "r²SCAN binds trivalent Yb too weakly, by about 0.6 eV for each Yb atom beyond its usual error, and divalent YbCl₂ by 0.4, in our tests against measurement. It also puts Yb's filled 4f levels too high, which narrows the gap of a compound of divalent Yb or closes it."], "caution": "The crystal's structure or ground state is in some doubt; see the notes after the results.", "structure": {"cell": {"a": 15.644, "b": 4.259, "c": 11.404, "beta": 126.16}, "sites": [["Yb", "4i", 0.0666, 0, 0.4119], ["Yb", "4i", 0.2374, 0, 0.8316], ["Zn", "4i", 0.0774, 0, 0.1419], ["Zn", "4i", 0.2665, 0, 0.4], ["Zn", "4i", 0.4395, 0, 0.1719], ["Ge", "4i", 0.1205, 0, 0.9641], ["Ge", "4i", 0.3463, 0, 0.6793], ["Ge", "4i", 0.4146, 0, 0.3753]], "relaxed_in": "r²SCAN", "starting_structure": "a calculated one from the Materials Project", "slab": {"atoms": 32, "thickness_A": 18.4, "surface_cell": {"a": 4.26, "b": 8.11, "gamma": 105.2}}}, "values": {"surface_energy_J_per_m2": 1.04, "work_function_eV": 3.96, "tensile_surface_stress_averaged_over_directions_N_per_m": 1.5, "outer_atoms_move_out_from_slab_middle_A": {"Yb": -0.02}}, "ground_state": {"method": "r²SCAN", "program": "dft", "energy_above_hull_meV_per_atom": 0, "magnetic_order": "none"}, "notes_on_the_results": {"notes": ["The cut breaks 12.0 Yb–Ge (3.11 Å), 12.0 Yb–Zn (3.06 Å), 6.0 Zn–Ge (2.65 Å), 3.0 Ge–Ge (2.50 Å) and 3.0 Yb–Yb (3.65 Å) bonds per nm², for the two new faces together.", "The remaining notes are on the crystal's structure and ground state.", "Spin–orbit coupling takes the ground state's density of states at the Fermi level from 0.55 to 2.03 per eV per atom. So large a change may come from a sharp peak, and is then unreliable."]}, "run_times": {"this_property": ["The learned potential PET-OMat, first guess at the structure, which DFT may not use (16 atoms): 14 s on 4 vCPUs (Intel Xeon).", "The learned potential PET-OMat, screening and relaxations of candidate slabs, 3 runs (at most 112 atoms): from 53 s (1 face) to 5.4 min (14 faces) on 16 vCPUs, summing to 7.2 min.", "r²SCAN relaxation in a fixed cell, 3 runs (cell with vacuum): from 77 s (32 atoms, 36 k-points, 5 steps) to 3.2 min (32 atoms, 45 k-points, 7 steps) on 16 vCPUs (Intel Xeon), summing to 7.5 min.", "r²SCAN single point, 6 runs: from 62 s (32 atoms, 65 k-points, cell with vacuum) to 3.2 min (80 atoms, 25 k-points, cell with vacuum) on 16 vCPUs (Intel Xeon), summing to 13 min.", "Together these used 7.4 vCPU-hours.", "These runs were for 3 cuts of its faces together."]}}